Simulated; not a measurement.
{"formula": "La2Rh3IrSb4", "space_group": "P-4m2", "property": "electric field gradients and quadrupole couplings", "method": {"name": "r²SCAN", "program": "dft", "known_error": "These runs use the DFT code's usual PAW data, as the ground state did."}, "notes": ["The gradients are for atoms at rest. Vzz is the tensor's principal value of largest size. A coupling is the size of eQVzz/h, for the isotope's tabulated quadrupole moment Q (Stone, IAEA, INDC(NDS)-0833, 2021). A site's number counts its element's sites in the structure's order.", "Spin–orbit coupling is left out, which can move the gradients at and beside Ir and Sb. In our tests it moved some heavy elements' by next to nothing, and Bi's in Bi₂Se₃ by over half.", "The gradients are those of the magnetic state, whose order, uneven filling of the orbitals or slight distortion can give a site a gradient or an asymmetry that the structure's symmetry forbids. Where it makes a site's atoms differ, the largest is given. An NQR line leaves out the hyperfine field of that order, which would split it.", "The remaining notes are on the crystal's structure and ground state.", "The magnetic orders were compared without spin–orbit coupling, which is strong on Rh, and can change which is lowest."], "caution": "Some of these results are doubtful; see the notes after them.", "structure": {"cell": {"a": 4.558, "c": 10.483}, "sites": [["La", "2g", 0, 0.5, 0.2461], ["Rh", "1a", 0, 0, 0], ["Rh", "2g", 0, 0.5, 0.6212], ["Ir", "1b", 0.5, 0.5, 0], ["Sb", "1c", 0.5, 0.5, 0.5], ["Sb", "1d", 0, 0, 0.5], ["Sb", "2g", 0, 0.5, 0.8679]], "relaxed_in": "r²SCAN", "starting_structure": "a calculated one from the Alexandria database"}, "values": {"sites": {"La": {"Vzz_1e21_V_per_m2": 1.52, "asymmetry": 0.87, "isotope": "139La", "quadrupole_coupling_size_MHz": 7.59, "highest_NQR_line_MHz": 1.49}, "Rh1": {"Vzz_1e21_V_per_m2": -5.03, "asymmetry": 0.0}, "Rh2": {"Vzz_1e21_V_per_m2": -2.69, "asymmetry": 0.01}, "Ir": {"Vzz_1e21_V_per_m2": -15.8, "asymmetry": 0.0, "Vzz_axis": "along c", "isotope": "191Ir", "quadrupole_coupling_size_MHz": 311, "highest_NQR_line_MHz": 155}, "Sb1": {"Vzz_1e21_V_per_m2": -16.3, "asymmetry": 0.0, "isotope": "121Sb", "quadrupole_coupling_size_MHz": 214, "highest_NQR_line_MHz": 64.3}, "Sb2": {"Vzz_1e21_V_per_m2": -15.8, "asymmetry": 0.0, "isotope": "121Sb", "quadrupole_coupling_size_MHz": 207, "highest_NQR_line_MHz": 62.2}, "Sb3": {"Vzz_1e21_V_per_m2": -3.69, "asymmetry": 0.02, "isotope": "121Sb", "quadrupole_coupling_size_MHz": 48.5, "highest_NQR_line_MHz": 14.6}}}, "ground_state": {"method": "r²SCAN", "program": "dft", "energy_above_hull_meV_per_atom": 16, "magnetic_order": "ferromagnetic", "kind_of_order_is_decided_in_this_method": false}, "notes_on_the_results": {"notes": ["By Löwdin's projections in the DFT code, Ir's d orbitals hold 8.20 electrons, and dxy + dx²−y² − (dxz + dyz)/2 − dz² is −0.14, with z along the axis of Vzz. These counts move charge from anions to cations, so they compare only between sites with like neighbours, and to about 0.03 electron. A positive imbalance makes Vzz more positive, but uneven p orbitals, which aren't counted, often outweigh it.", "The gradient at Ir is less sure than the known error says.", "At La, Rh1, Rh2, Sb1, Sb2 and Sb3, a coarser mesh of k-points may change the gradient by up to a quarter, or by 0.04 × 10²¹ V/m² where it is small.", "Where the asymmetry is near 1, Vzz's sign and axis say little.", "The remaining notes are on the crystal's structure and ground state.", "The magnetic order is undecided, since the lowest states are too close to rank with confidence. DFT often gives a metal weak moments that the real one lacks, so this one's may not be real."]}, "run_times": {"this_property": ["r²SCAN single point with electric field gradients (10 atoms, 1,800 k-points, spin-polarised): 3.1 min on 16 vCPUs (Intel Xeon).", "r²SCAN single point with electric field gradients on a coarser k-mesh as a check (10 atoms, 864 k-points, spin-polarised): 4.6 min on 4 vCPUs (Intel Xeon).", "r²SCAN single point (10 atoms, 512 k-points, spin-polarised): 69 s on 16 vCPUs (AMD EPYC).", "Together these used 86 vCPU-minutes."]}}